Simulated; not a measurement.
{"formula": "HfZrRh", "space_group": "I4mm", "property": "optical response and colour of a metal", "method": {"name": "r²SCAN", "program": "dft", "known_error": "In our tests on 21 metals, its reflectance near 633 nm missed the measured one by 4 percentage points in the median, but by 19 to 28 in copper, TiN and AuAl₂, and in an earlier test by 38 in VN."}, "notes": ["The spectrum is that of independent particles, without local fields or spin–orbit coupling. The free electrons' damping isn't calculated, but taken as 0.1 eV. The transitions between bands are smeared by 0.1 eV, and their lifetimes, which would smooth peaks and dips, are left out.", "A reflectance is a flat surface's at normal incidence, and the colour is that of its mirror reflection in daylight. They and ε are means over polarisations. The film is free-standing and has that mean ε, and the sunlight is AM1.5G. The sphere is far smaller than the wavelength, and a value for a range is a mean over photon energy.", "The lowest plasmon is taken as the first energy at which ε₁ rises through zero with an ε₂ under 2, or under 5 if that zero is sharp. The strongest peak of energy loss can lie far higher. Over 8 eV ε₁ often grazes zero, so the plasmon can be many eV wide, and another zero could have counted. Its energy hasn't been tested against measurement."], "caution": "The crystal's structure or ground state is in some doubt; see the notes after the results.", "structure": {"cell": {"a": 3.271, "c": 10.612}, "sites": [["Hf", "2a", 0, 0, 0], ["Zr", "2a", 0, 0, 0.3096], ["Rh", "2a", 0, 0, 0.6499]], "relaxed_in": "r²SCAN", "starting_structure": "a calculated one from the Alexandria database"}, "values": {"unscreened_plasma_energy_of_free_electrons_eV": 4.13, "least_unscreened_plasma_energy_over_polarisations_eV": 3.66, "polarisation_of_plasmon_and_onset": "across c", "lowest_plasmon_eV": 9.51, "interband_onset_eV": null, "reflectance_percent": {"450 nm": 53, "550 nm": 59, "633 nm": 57, "650 nm": 56}, "permittivity_at_633_nm": {"ε1": 4.2, "ε2": 28}, "interband_ε2": {"0.5 eV": 80, "0.75 eV": 49, "1 eV": 29, "1.25 eV": 22, "1.5 eV": 25, "2 eV": 28, "3 eV": 16, "5 eV": 9.3}, "colour_CIELAB": {"L*": 81, "a*": -3, "b*": 5, "C*": 5}, "sunlight_absorbed_by_an_opaque_piece_percent": 41, "daylight_through_a_10_nm_film_percent": 17, "width_of_hyperbolic_range_eV": 0.0, "absorption_of_a_small_sphere_in_water_um2_per_um3": {"400 to 700 nm": 13, "700 to 1350 nm": 5.2}, "mean_interband_ε2_from_800_to_2500_nm": 37}, "ground_state": {"method": "r²SCAN", "program": "dft", "energy_above_hull_meV_per_atom": 14, "magnetic_order": "none"}, "notes_on_the_results": {"notes": ["The DFT code found the electrons' ground state again for the spectrum, with its own PAW datasets, at the structure that an earlier build had relaxed. The spectrum's ε₁ includes, at each photon energy, the part from the empty bands above those that are summed, and from the atoms' cores where their datasets allow that.", "The free electrons' plasma energy is 4.13 eV (4.3 across c and 3.7 along c). The plasmon is given for light polarised across c, where the crystal conducts best. That polarisation's ε₁ first rises through zero at 1.31 eV, but with an ε₂ of 21 that is too damped to count as a plasmon. The lowest zero that is sharp, or has little loss, is the plasmon at 9.51 eV.", "Up to 8 eV, the mean ε₂ of the transitions between bands has local peaks of 28 at 2.0 eV and 15 at 4.3 eV. For light polarised across c, the ε₂ of the transitions between bands is already over 1 at 0.3 eV, the lowest energy that is looked at, so no onset is given. A clear window, in which it stays under 1 just above the plasmon, is looked for only where the plasmon lies under 5 eV.", "The absorption of a small sphere of it in water has no strong, clear peak between 0.5 and 5 eV, but rises to 57 μm² per μm³ by 5 eV. The sphere's plasmon needs ε₁ near −3.5 and a small ε₂.", "From 3.31 eV to 4.37 eV, ε₁ is negative for one polarisation and positive for another, and that is the widest of several such stretches. But to count as hyperbolic it has to be larger in size than ε₂ in both, and no such range is 0.05 eV wide. Within that stretch it comes nearest at 3.81 eV, where ε is −1.6 + 12i across c and 1.5 + 11i along c.", "The remaining notes are on the crystal's structure and ground state.", "Another structure of this formula, one built by analogy with a form of HfZrIr, in space group Pnma, lies 9 meV per atom below the crystal."]}, "run_times": {"this_property": ["r²SCAN single point with independent-particle optics (3 atoms, 1,125 k-points, 34 empty bands, k·p interpolation between the k-points): 34 s on 16 vCPUs (Intel Xeon)."]}}